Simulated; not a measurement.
{"formula": "Fe2GeO5", "space_group": "P-1", "property": "Bader charges", "method": {"name": "r²SCAN+U (U = 2.5 eV on Fe), with Bader's analysis of the density", "program": "our DFT code", "known_error": "In our tests on over 100 crystals, our DFT code's and VASP's mean charges of an element differed by 0.01 e in the median, and by about 0.3 e at most, in perchlorates, where our DFT code's match a calculation with all the electrons."}, "notes": ["A Bader charge is not an oxidation state: in a salt it's usually smaller, and in an alloy it also counts how the atoms share the space.", "Our own script averages the atoms' charges, and gives any maximum of the density on a bond between two like atoms of a non-metal or metalloid to those atoms.", "The remaining notes are on the crystal's structure and ground state.", "In our tests on oxides, the gap in r²SCAN with a U missed measured ones by 0.5 eV on average, and was about as often too wide as too narrow.", "r²SCAN+U can choose the wrong magnetic order, or give one to a crystal that really has none."], "caution": "The crystal's structure or ground state is in some doubt; see the notes after the results.", "structure": {"cell": {"a": 5.939, "b": 7.556, "c": 8.384, "alpha": 74.11, "beta": 90.43, "gamma": 78.92}, "sites": [["Fe", "2i", 0.0402, 0.3327, 0.2962], ["Fe", "2i", 0.1348, 0.905, 0.3827], ["Fe", "2i", 0.3308, 0.1131, 0.0795], ["Fe", "2i", 0.4503, 0.7049, 0.6984], ["Ge", "2i", 0.2101, 0.7035, 0.0626], ["Ge", "2i", 0.3163, 0.2889, 0.6662], ["O", "2i", 0.0337, 0.2948, 0.0566], ["O", "2i", 0.0706, 0.2827, 0.5522], ["O", "2i", 0.1378, 0.8775, 0.6301], ["O", "2i", 0.1632, 0.8949, 0.1497], ["O", "2i", 0.2614, 0.4982, 0.7281], ["O", "2i", 0.2591, 0.5014, 0.235], ["O", "2i", 0.3168, 0.1251, 0.3139], ["O", "2i", 0.3733, 0.1047, 0.8519], ["O", "2i", 0.4419, 0.7148, 0.9345], ["O", "2i", 0.4465, 0.7281, 0.4558]], "relaxed_in": "r²SCAN+U (U = 2.5 eV on Fe)", "starting_structure": "a calculated one from the Materials Cloud three-dimensional crystals database, as copied in the data set Massive Atomic Diversity"}, "values": {"mean_charges_e": {"Fe": 1.97, "Ge": 2.48, "O": -1.28}, "mean_basin_volumes_Å3": {"Fe": 7.6, "Ge": 7.8, "O": 13.1}}, "ground_state": {"method": "r²SCAN+U", "program": "our DFT code", "energy_above_hull_meV_per_atom": 28, "magnetic_order": "ferrimagnetic"}, "notes_on_the_results": {"notes": ["The remaining notes are on the crystal's structure and ground state.", "Its opposed Fe moments are equal, as in an antiferromagnet, and it counts as ferrimagnetic only because no symmetry relates their sites.", "In rougher runs, whose k-points may differ, another magnetic order has nearly the lowest one's energy, and a gap in r²SCAN+U that is about 0.3 eV wider."]}, "run_times": {"this_property": ["Our DFT code, r²SCAN+U single point with Bader charges (32 atoms, 144 k-points, spin-polarised): 1.8 min on 16 vCPUs (AMD EPYC)."]}}